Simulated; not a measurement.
{"formula": "Pd9Ag2Au", "space_group": "P4/mmm", "property": "electric field gradients and quadrupole couplings", "method": {"name": "r²SCAN", "program": "dft", "known_error": "In our tests on 74 crystals, none a known magnet or with a U, 83 quadrupole couplings lay typically 10% from the measured ones, but small ones can be far off, and in four salts with nearly degenerate d orbitals Fe's Mössbauer splittings were mostly 1.6 to 3 times too large."}, "notes": ["Spin–orbit coupling is left out, which can move the gradients at and beside Au. In our tests it moved some heavy elements' by next to nothing, and Bi's in Bi₂Se₃ by over half.", "The gradients are those of the magnetic state, whose order, uneven filling of the orbitals or slight distortion can give a site a gradient or an asymmetry that the structure's symmetry forbids.", "The remaining notes are on the crystal's structure and ground state.", "r²SCAN can give a metal moments that are too large, or that the real one lacks, and can choose the wrong order."], "caution": "Some of these results are doubtful; see the notes after them.", "structure": {"cell": {"a": 3.96, "c": 11.855}, "sites": [["Pd", "1a", 0, 0, 0], ["Pd", "2e", 0, 0.5, 0.5], ["Pd", "2g", 0, 0, 0.3338], ["Pd", "4i", 0, 0.5, 0.1674], ["Ag", "2h", 0.5, 0.5, 0.3338], ["Au", "1c", 0.5, 0.5, 0]], "relaxed_in": "r²SCAN", "starting_structure": "a calculated one from the Alexandria database"}, "values": {"sites": null}, "ground_state": {"method": "r²SCAN", "program": "dft", "energy_above_hull_meV_per_atom": 10, "magnetic_order": "ferromagnetic", "kind_of_order_is_decided_in_this_method": false}, "notes_on_the_results": {"notes": ["The gradients are for atoms at rest. Vzz is the tensor's principal value of largest size, in 10²¹ V/m², and η its asymmetry. C_Q is the size of eQVzz/h, for ¹⁹⁷Au, which has spin 3/2 and Q = +547 mb (Stone, IAEA, INDC(NDS)-0833, 2021). A site's number counts its element's sites in the structure's order. None is given as a value, since a gradient at Au didn't settle.", "The gradient at Au didn't settle, since its Vzz of about −0.39 changes by 0.19 on a coarser mesh of k-points.", "Vzz at other sites: Pd1 +2.94, Pd2 +2.40, Pd3 +2.32, Pd4 +2.70, Ag +0.06. Vzz at Ag is unsure, since it changes much with the k-points.", "At another element's site that isn't called unsure, a coarser mesh of k-points may change the gradient by up to a quarter, or by 0.04 × 10²¹ V/m² where it is small."]}, "run_times": {"this_property": ["r²SCAN single point with electric field gradients, 2 runs (12 atoms, spin-polarised, 800 eV cutoff): 54 s (486 k-points) and 96 s (1,014 k-points) on 16 vCPUs (AMD EPYC)."]}}